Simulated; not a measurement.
{"material": "amorphous Hf₀.₆Si₀.₄O₁.₂₂N₀.₅₂ on 4H-SiC", "family": "amorphous insulators on GaN and silicon carbide", "design": {"channel": "4H-SiC", "host": "Hf", "guest": "Si", "share": 0.4, "nitrogen": 0.3}, "what": "one cell of amorphous Hf₀.₆Si₀.₄O₁.₂₂N₀.₅₂", "formula": "Hf24N20O50Si16", "method": "Quenched from the melt with the learned potential PET-MAD, which also gave the vibrations, and relaxed with its cell in r²SCAN (our DFT code). The gap with vibrations is from one snapshot, so its difference from the gap at rest is noisy. A gap is at Γ. It passes over one filled level for every 20 anions, and up to as many empty ones that are spread over fewer than ten atoms. The optical permittivity is from r²SCAN in VASP.", "check_against_measurements": {"summary": "Barriers for holes were compared with 18 photoemission values from three groups, mostly of simple oxides on GaN. A change of insulator within one group's values was 0.63 eV off, against 1.03 eV for predicting no change, but among the metal oxides alone it was hardly better than predicting no change. Barriers for electrons failed the same check (1.6 eV off, no better than no change), and oxynitrides, the interface's own dipole and the other properties are unchecked.", "properties": {"barrier for holes": {"bar": "missed, with an error in a change of 0.63 eV, where 0.5 was allowed and predicting no change gives 1.03", "least_change_taken_as_resolved": "0.65 eV"}}, "failed": {"barrier for electrons": "an error in a change of 1.63 eV, against a bar of 0.50 and 1.60 for predicting no change"}}, "known_limit": "Against 12 measured cases on GaN and SiC, ten of this method's conduction edges were within about 0.8 eV, as often high as low. MgO's was about 3 eV too low, and that of an oxide of Al and Ti 1.5 eV too high. So a change in the barrier for electrons between insulators was no better than predicting none.", "caveats": ["By our own rule, a cell is partly crystallised if its cations' strongest Bragg peak is over half a perfect crystal's. Glassy ones have 0.15 to 0.4 of it, and some lie between.", "The hybrid's gaps of these glasses can miss those of real films by about 2 eV either way. Silica's is 9.9 eV against a measured 8.9 (Afanas'ev and Stesmans, 2000), and MgO's barriers on GaN are 2.3 eV for holes and 0.1 for electrons, against a measured 1.2 and 2.8 (Supardan and colleagues, 2019)."], "quench_ps": 14.1, "partly_crystallised": false, "density_g_cm3": 6.779, "optical_permittivity_zz": 3.989, "gap_ev": {"r2scan": 3.804, "hse06": 4.779, "dielectric_dependent_pbe0": 5.543, "dielectric_dependent_pbe0_with_vibrations": 5.59}, "cations": {"Hf": {"anions_around": 6.167, "median_bond_angstrom": 2.135}, "Si": {"anions_around": 4.0, "median_bond_angstrom": 1.672}}, "largest_force_left_ev_angstrom": 0.04, "structure_from_learned_potential": {"lattice_angstrom": [[11.279, 0.0, 0.0], [0.0, 11.279, 0.0], [0.0, 0.0, 11.279]], "sites_fractional": [["O", 0.4365, 0.8405, 0.2063], ["O", 0.5061, 0.2123, 0.3184], ["O", 0.538, 0.8538, 0.0028], ["O", 0.5318, 0.3, 0.6854], ["O", 0.1155, 0.1823, 0.7125], ["Hf", 0.7061, 0.2083, 0.342], ["O", 0.116, 0.6053, 0.3221], ["N", 0.0542, 0.188, 0.0992], ["O", 0.4887, 0.9517, 0.6617], ["Si", 0.4295, 0.5379, 0.1716], ["N", 0.0701, 0.858, 0.7364], ["Hf", 0.6511, 0.6329, 0.2545], ["N", 0.7446, 0.3838, 0.964], ["O", 0.0836, 0.1897, 0.4091], ["Hf", 0.2262, 0.1345, 0.0204], ["O", 0.6171, 0.0541, 0.4255], ["Hf", 0.5933, 0.1723, 0.0339], ["Si", 0.3677, 0.346, 0.9833], ["Hf", 0.2615, 0.6317, 0.4475], ["Hf", 0.3516, 0.8956, 0.5423], ["Hf", 0.81, 0.6911, 0.4948], ["O", 0.4152, 0.5371, 0.4717], ["O", 0.2511, 0.0353, 0.1557], ["Hf", 0.1227, 0.3915, 0.755], ["O", 0.6684, 0.1005, 0.6595], ["N", 0.5266, 0.4867, 0.2687], ["O", 0.1404, 0.5797, 0.5545], ["O", 0.7595, 0.5155, 0.1814], ["O", 0.2828, 0.3474, 0.4105], ["O", 0.3912, 0.695, 0.9014], ["O", 0.0688, 0.3856, 0.3156], ["Hf", 0.9211, 0.0559, 0.0754], ["O", 0.7072, 0.8941, 0.7849], ["O", 0.9181, 0.3796, 0.1376], ["N", 0.6839, 0.7312, 0.6356], ["N", 0.9411, 0.8921, 0.1522], ["Hf", 0.994, 0.1498, 0.5731], ["Si", 0.2161, 0.0839, 0.7597], ["Si", 0.016, 0.5024, 0.5574], ["O", 0.8219, 0.7021, 0.3099], ["Si", 0.0288, 0.7774, 0.099], ["O", 0.6325, 0.3328, 0.4694], ["O", 0.9352, 0.9942, 0.9027], ["N", 0.0471, 0.7847, 0.949], ["O", 0.3356, 0.1536, 0.805], ["Si", 0.0603, 0.9152, 0.8749], ["O", 0.3054, 0.4154, 0.7088], ["Hf", 0.7112, 0.283, 0.6257], ["Si", 0.5477, 0.8956, 0.1395], ["O", 0.8923, 0.0092, 0.6694], ["N", 0.9846, 0.3781, 0.8796], ["N", 0.8403, 0.0912, 0.2556], ["O", 0.8341, 0.3283, 0.3281], ["Si", 0.1797, 0.629, 0.1917], ["Hf", 0.283, 0.8996, 0.2579], ["N", 0.7529, 0.4263, 0.7344], ["Si", 0.4741, 0.1013, 0.4129], ["Hf", 0.6331, 0.494, 0.8521], ["Hf", 0.4818, 0.1202, 0.709], ["O", 0.1464, 0.5193, 0.1045], ["N", 0.6354, 0.6736, 0.8862], ["O", 0.7663, 0.1045, 0.9997], ["Hf", 0.7726, 0.0565, 0.8186], ["Si", 0.7721, 0.388, 0.1106], ["O", 0.6621, 0.8275, 0.2036], ["Si", 0.4451, 0.401, 0.74], ["O", 0.0415, 0.9865, 0.5183], ["N", 0.169, 0.7746, 0.1616], ["N", 0.9124, 0.5435, 0.4609], ["Si", 0.8398, 0.3579, 0.8433], ["Hf", 0.9439, 0.5374, 0.2788], ["O", 0.8333, 0.2035, 0.5177], ["O", 0.6834, 0.2811, 0.1616], ["Hf", 0.5257, 0.6562, 0.5632], ["O", 0.1665, 0.5686, 0.8144], ["O", 0.2488, 0.8033, 0.4138], ["O", 0.5224, 0.8244, 0.4877], ["Hf", 0.8121, 0.9018, 0.2793], ["Hf", 0.0214, 0.6876, 0.7896], ["Si", 0.5164, 0.7171, 0.9647], ["Hf", 0.3304, 0.615, 0.7579], ["Hf", 0.0751, 0.3737, 0.0327], ["Hf", 0.9698, 0.2348, 0.2697], ["N", 0.3468, 0.7147, 0.6118], ["N", 0.5018, 0.5378, 0.7107], ["N", 0.1694, 0.0201, 0.8913], ["O", 0.5694, 0.0363, 0.1394], ["Hf", 0.6489, 0.9212, 0.5757], ["O", 0.7818, 0.8776, 0.4538], ["N", 0.0729, 0.3581, 0.5627], ["Si", 0.1433, 0.3265, 0.4295], ["N", 0.4732, 0.3941, 0.8892], ["N", 0.3703, 0.0004, 0.3901], ["O", 0.9869, 0.5198, 0.6975], ["O", 0.2587, 0.0027, 0.6509], ["Hf", 0.4664, 0.3769, 0.4009], ["O", 0.3689, 0.4397, 0.0919], ["O", 0.8501, 0.6988, 0.8112], ["O", 0.4434, 0.1696, 0.5371], ["O", 0.3202, 0.6077, 0.2402], ["Si", 0.9859, 0.9022, 0.6217], ["O", 0.5161, 0.635, 0.0945], ["O", 0.6457, 0.6196, 0.4284], ["Si", 0.72, 0.7483, 0.7828], ["O", 0.8344, 0.2238, 0.7759], ["O", 0.9435, 0.7698, 0.5831], ["O", 0.5893, 0.1205, 0.8662], ["O", 0.4095, 0.2141, 0.0385], ["O", 0.9681, 0.652, 0.1424], ["N", 0.2237, 0.3202, 0.9435]]}, "structure_after_r2scan": {"lattice_angstrom": [[11.248, -0.073, -0.053], [-0.073, 11.066, 0.171], [-0.053, 0.171, 11.443]], "sites_fractional": [["O", 0.4328, 0.8517, 0.1972], ["O", 0.5035, 0.2153, 0.3126], ["O", 0.5427, 0.8596, 0.0009], ["O", 0.5277, 0.3028, 0.677], ["O", 0.1165, 0.1795, 0.7183], ["Hf", 0.701, 0.2118, 0.3309], ["O", 0.1172, 0.6011, 0.3231], ["N", 0.0515, 0.1896, 0.0996], ["O", 0.4953, 0.9474, 0.6573], ["Si", 0.4294, 0.538, 0.1725], ["N", 0.0728, 0.8619, 0.7424], ["Hf", 0.6501, 0.6312, 0.2564], ["N", 0.744, 0.3764, 0.961], ["O", 0.0822, 0.1855, 0.4108], ["Hf", 0.224, 0.1343, 0.0277], ["O", 0.6169, 0.0555, 0.4234], ["Hf", 0.593, 0.1861, 0.015], ["Si", 0.3674, 0.3443, 0.9837], ["Hf", 0.2624, 0.624, 0.4462], ["Hf", 0.3528, 0.8932, 0.5438], ["Hf", 0.81, 0.6893, 0.4965], ["O", 0.4191, 0.5324, 0.4767], ["O", 0.2379, 0.042, 0.1696], ["Hf", 0.122, 0.3883, 0.7588], ["O", 0.6675, 0.1032, 0.6554], ["N", 0.5248, 0.4869, 0.2728], ["O", 0.1406, 0.5785, 0.5542], ["O", 0.7551, 0.5176, 0.1745], ["O", 0.2791, 0.3512, 0.4107], ["O", 0.3922, 0.6991, 0.9016], ["O", 0.0657, 0.3847, 0.3165], ["Hf", 0.9165, 0.0587, 0.0703], ["O", 0.7117, 0.8921, 0.7858], ["O", 0.9164, 0.379, 0.135], ["N", 0.6864, 0.7304, 0.6375], ["N", 0.9369, 0.8919, 0.1486], ["Hf", 0.996, 0.1507, 0.5764], ["Si", 0.2228, 0.0866, 0.7665], ["Si", 0.0164, 0.4985, 0.5579], ["O", 0.8221, 0.6993, 0.3116], ["Si", 0.025, 0.776, 0.0991], ["O", 0.6367, 0.3318, 0.4631], ["O", 0.9392, 0.9996, 0.9021], ["N", 0.0423, 0.7812, 0.9507], ["O", 0.3408, 0.166, 0.803], ["Si", 0.0622, 0.9158, 0.8787], ["O", 0.3041, 0.416, 0.7187], ["Hf", 0.7133, 0.2854, 0.6196], ["Si", 0.5488, 0.9044, 0.1345], ["O", 0.8887, 0.0061, 0.6678], ["N", 0.983, 0.3809, 0.8814], ["N", 0.8373, 0.0913, 0.2513], ["O", 0.8353, 0.3302, 0.3238], ["Si", 0.1787, 0.628, 0.1935], ["Hf", 0.2816, 0.8987, 0.2599], ["N", 0.7491, 0.4282, 0.7333], ["Si", 0.4737, 0.1019, 0.408], ["Hf", 0.6342, 0.4948, 0.851], ["Hf", 0.4756, 0.1177, 0.7006], ["O", 0.1499, 0.5191, 0.1062], ["N", 0.6341, 0.6746, 0.8889], ["O", 0.763, 0.1071, 0.9922], ["Hf", 0.7706, 0.0578, 0.8166], ["Si", 0.7721, 0.3904, 0.1061], ["O", 0.6587, 0.8312, 0.2051], ["Si", 0.445, 0.396, 0.7449], ["O", 0.0452, 0.9841, 0.5251], ["N", 0.1655, 0.7767, 0.1625], ["N", 0.9115, 0.5405, 0.4628], ["Si", 0.8394, 0.359, 0.8396], ["Hf", 0.9394, 0.5322, 0.2832], ["O", 0.8397, 0.2092, 0.5219], ["O", 0.6793, 0.2839, 0.1572], ["Hf", 0.5273, 0.655, 0.565], ["O", 0.1646, 0.5698, 0.8137], ["O", 0.251, 0.7987, 0.4146], ["O", 0.5232, 0.825, 0.4884], ["Hf", 0.8127, 0.8997, 0.278], ["Hf", 0.0179, 0.6855, 0.7899], ["Si", 0.5178, 0.721, 0.966], ["Hf", 0.3305, 0.617, 0.7612], ["Hf", 0.0732, 0.3765, 0.033], ["Hf", 0.9698, 0.2302, 0.2683], ["N", 0.3479, 0.7112, 0.6111], ["N", 0.4994, 0.5392, 0.7194], ["N", 0.1775, 0.0186, 0.8971], ["O", 0.5727, 0.0475, 0.1297], ["Hf", 0.6543, 0.9239, 0.5733], ["O", 0.7872, 0.8766, 0.4534], ["N", 0.0743, 0.3528, 0.5623], ["Si", 0.1401, 0.3247, 0.4298], ["N", 0.4813, 0.3769, 0.8915], ["N", 0.3689, 0.999, 0.3913], ["O", 0.987, 0.5131, 0.6953], ["O", 0.2782, 0.0109, 0.6607], ["Hf", 0.4649, 0.3715, 0.4086], ["O", 0.3753, 0.4424, 0.0859], ["O", 0.8465, 0.6832, 0.815], ["O", 0.4451, 0.1765, 0.5265], ["O", 0.3209, 0.6064, 0.2401], ["Si", 0.9855, 0.9004, 0.6279], ["O", 0.5164, 0.6395, 0.0968], ["O", 0.6462, 0.6207, 0.4315], ["Si", 0.7211, 0.7451, 0.7839], ["O", 0.8392, 0.2257, 0.7712], ["O", 0.9424, 0.7625, 0.5996], ["O", 0.5875, 0.12, 0.8561], ["O", 0.4039, 0.2094, 0.0422], ["O", 0.9668, 0.6464, 0.1454], ["N", 0.2216, 0.3222, 0.9449]]}, "run_times": ["r²SCAN and HSE06 on the channel's crystal in our DFT code (8 atoms): 8 s on 16 vCPUs (Intel Xeon).", "melt, quench and vibrations of the glass with PET-MAD, 6 runs (110 atoms): 1,594 to 2,235 s each on 4 vCPUs (AMD EPYC).", "r²SCAN relaxation of the glass in our DFT code, 6 runs (110 atoms): 132 to 493 s each on 16 vCPUs (AMD EPYC, Intel Xeon).", "levels of the glass in our DFT code, once with HSE06 and twice with dielectric-dependent PBE0, 6 runs (110 atoms): 408 to 631 s each on 16 vCPUs (AMD EPYC, Intel Xeon).", "melt and quench of the insulator on the channel with PET-MAD, 10 runs (288 atoms): 636 to 1,786 s each on 16 vCPUs (AMD EPYC, Intel Xeon).", "r²SCAN relaxation of the stack in our DFT code, 10 runs (384 atoms): 231 to 625 s each on 16 vCPUs (AMD EPYC, Intel Xeon)."]}